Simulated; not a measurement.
{"formula": "PrH2", "space_group": "Fm-3m", "property": "relaxed structure and ground state", "method": {"name": "PBEsol", "program": "VASP 6.6.1", "in_general": "The crystal is relaxed with density functional theory in VASP, a plane-wave PAW code, using PBEsol, a GGA functional, with spin. DFT starts from a learned potential's guess (PET-MAD or PET-OMat) where that lies near the starting structure, and from the starting structure too where the guess goes far. A few collinear magnetic orders are tried wherever a moment survives, and the relaxation keeps the starting symmetry unless such an order lowers it. All this is at 0 K, for perfectly ordered crystals, without zero-point energy, spin–orbit coupling, a Hubbard U or long-range dispersion forces. VASP gives the energies, forces and stresses, and our own optimiser moves the atoms and the cell, with the stress corrected for the finite cutoff.", "caveats": ["Holding 4f in the core can leave false steps in formation energy against La and Lu, which keep it in the valence. We haven't measured them in PBEsol. A frozen 4f shell overstates the lanthanides' contraction. In our r²SCAN tests against measured cells, insulators' volumes were typically 2% too large with Pr or Nd and 1 to 2% too small with Dy to Tm, against 0.5% too large with Y, La or Lu.", "Our PAW files hold the 4f electrons of Pr in the core, as those of a trivalent ion, so its 4f moments and levels are left out unless a method treats that shell by name."]}, "notes": ["Pr is calculated as trivalent, with its 4f electrons held in the core, so their moment and levels are left out.", "Holding 4f in the core can leave false steps in formation energy against La and Lu, which keep it in the valence. We haven't measured them in PBEsol. A frozen 4f shell overstates the lanthanides' contraction. In our r²SCAN tests against measured cells, insulators' volumes were typically 2% too large with Pr or Nd and 1 to 2% too small with Dy to Tm, against 0.5% too large with Y, La or Lu."], "structure": {"cell": {"a": 5.495}, "sites": [["Pr", "4a", 0, 0, 0], ["H", "8c", 0.25, 0.25, 0.25]], "relaxed_in": "PBEsol", "starting_structure": "a measured one, of the deuterated compound, from the Crystallography Open Database", "before_relaxation": {"space_group": "Fm-3m", "cell": {"a": 5.491}, "sites": [["Pr", "4a", 0, 0, 0], ["H", "8c", 0.25, 0.25, 0.25]]}}, "values": {"volume_Å3_per_atom": 13.83, "density_g_per_cm3": 5.72, "formation_energy_eV_per_atom": -0.671, "band_gap_eV": 0.0, "magnetic_order_without_4f_moments": "none"}, "measured": ["Measured at an unlisted temperature: a = 5.491 Å (Arons and Cable, Solid State Communications 55, 835, 1985; COD 1537670). That crystal had deuterium in place of hydrogen. The relaxed volume is 0.2% larger."], "notes_on_the_results": {"notes": ["Relaxed PrH₂: space group Fm-3m, 3 atoms in the primitive cell, 13.83 Å³ per atom, 5.72 g/cm³", "Neighbours: Pr has 8 H at 2.38 Å and 12 Pr at 3.89 Å [PrH₈ cube]. H has 4 Pr at 2.38 Å.", "Formation energy: −0.671 eV per atom, from double hcp Pr (space group P6_3/mmc) and H₂ molecules.", "Magnetism: no moments. No lower state came from starting with parallel spins. The first, coarse run had moments, which died in the relaxation. Pr's 4f moment is left out, since its 4f electrons are held in the core.", "Band gap (PBEsol): none, so it is a metal. The density of states at the Fermi level, averaged over about 0.1 eV, is 0.27 per eV per atom."]}, "run_times": {"this_calculation": ["VASP, PBEsol single point, 3 runs (3 atoms, light settings): from 4 s (8×8×8 k-mesh) to 8 s (8×8×8 k-mesh, spin-polarised) on 16 vCPUs (AMD EPYC), summing to 18 s.", "The learned potential PET-OMat, finite-difference Hessian to precondition DFT's relaxation, 3 runs (3 atoms): 11 to 12 s each on 4 vCPUs (Intel Xeon), summing to 34 s.", "VASP, PBEsol relaxation, 3 runs (3 atoms, 3 steps): from 20 s to 23 s (both of those: 8×8×8 k-mesh, spin-polarised) on 16 vCPUs, summing to 64 s.", "VASP, PBEsol single point with band energies (3 atoms, 1,024 k-points, bands at 108 k-points): 10 s on 16 vCPUs (Intel Xeon).", "Together these used 27 vCPU-minutes."]}}